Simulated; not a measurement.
{"formula": "HfNbNi2Si4", "space_group": "P4mm", "property": "orbital make-up of the electronic states", "method": {"name": "r²SCAN, with Löwdin's projections of the states", "program": "our DFT code", "known_error": "In our tests on 61 crystals, our DFT code and VASP agreed within 0.05 eV on a centre and 1 point on a share nine times in ten, but another choice of orbitals often changes a share by 10 to 60% of itself, and typically moves a centre by 0.1 eV, or by 0.3 for an early metal's d and 0.7 for a metal's p."}, "notes": ["Our DFT code projects the states on free atoms' orbitals, made orthogonal by Löwdin's method, and our own script averages over energy, so counts and shares are approximate.", "A shell's centre is the mean energy of the middle 80% of its filled states, over all its element's atoms, and its marks are the means around their 10% and 90% points. Its count includes its share of the bonds, so a formally empty shell has one too.", "Energies are from the Fermi level, and states are counted down to −12 eV, or −17 for Hf 5d, Nb 4d and Si 3p. A shell may have gaps between its marks, so its centre is a mean and needn't be a level. Weight in a distant band can pull a mark far out, and the centre too.", "Densities of states are of both spins, and are converged to about 5%, except beside narrow peaks and in dips. Those at the Fermi level are averaged over about 0.1 eV, so beside a steep edge they take in its tail.", "The rest of the states lies in shells that aren't named, such as most elements' outer s, or in no orbital, as between the atoms. Most metals' empty p shells aren't projected on, so their neighbours' counts and shares take in part of that weight.", "These states are calculated without spin–orbit coupling, which would split Hf 5d.", "The remaining notes are on the crystal's structure and ground state.", "r²SCAN can give a metal moments that are too large, or that the real one lacks, and can choose the wrong order."], "caution": "The crystal's structure or ground state is in some doubt; see the notes after the results.", "structure": {"cell": {"a": 3.594, "c": 8.822}, "sites": [["Hf", "1a", 0, 0, 0], ["Nb", "1b", 0.5, 0.5, 0.4654], ["Ni", "2c", 0.5, 0, 0.7278], ["Si", "1a", 0, 0, 0.5629], ["Si", "1b", 0.5, 0.5, 0.8857], ["Si", "2c", 0.5, 0, 0.2397]], "relaxed_in": "r²SCAN", "starting_structure": "a calculated one from the Open Quantum Materials Database"}, "values": {"filled_shells": {"Hf 5d": {"electrons_per_atom": 3.4, "centre_eV": -2.79, "lower_mark_eV": -7.6, "upper_mark_eV": -0.5}, "Nb 4d": {"electrons_per_atom": 4.6, "centre_eV": -2.79, "lower_mark_eV": -7.0, "upper_mark_eV": -0.6}, "Ni 3d": {"electrons_per_atom": 8.8, "centre_eV": -2.7, "lower_mark_eV": -4.5, "upper_mark_eV": -1.2}, "Si 3p": {"electrons_per_atom": 2.8, "centre_eV": -3.85, "lower_mark_eV": -7.8, "upper_mark_eV": -1.3}}, "states_at_the_fermi_level_per_eV_per_atom": 0.32, "mean_states_per_eV_per_atom_in_ranges_from_the_fermi_level": {"−1.5 to 0 eV": 0.53, "−0.3 to 0 eV": 0.35, "0 to 0.3 eV": 0.44, "0 to 1.5 eV": 0.31}, "shares_at_the_fermi_level_percent": {"Ni 3d": 31, "Hf 5d": 23, "Si 3p": 22, "Nb 4d": 19, "the rest": 6}, "states_at_the_fermi_level_per_eV_per_atom_of_its_element": {"Hf 5d": 0.59, "Nb 4d": 0.48, "Ni 3d": 0.39, "Si 3p": 0.14}}, "ground_state": {"method": "r²SCAN", "program": "our DFT code", "energy_above_hull_meV_per_atom": 82, "magnetic_order": "ferromagnetic", "kind_of_order_is_decided_in_this_method": false}, "notes_on_the_results": {"notes": ["Within 1.5 eV of the Fermi level the density of states, per eV and atom and averaged over about 0.1 eV, is highest (0.92) at the lower end of that range. Within 1.5 eV of the Fermi level it is lowest (0.16) at +0.95 eV.", "The remaining notes are on the crystal's structure and ground state.", "The magnetic order is undecided, since the lowest states are too close to rank with confidence."]}, "run_times": {"this_property": ["Our DFT code, r²SCAN single point with density of states (8 atoms, 400 k-points, 2,592-point k-mesh for the density of states, spin-polarised): 60 s on 16 vCPUs (AMD EPYC)."]}}